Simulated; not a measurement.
{"formula": "KI", "space_group": "Fm-3m", "property": "the optical frequencies, with the atoms that move in each", "method": {"name": "lattice dynamics at Γ, starting from the crystal as relaxed in HSE06", "program": "our DFT code", "run_in": "HSE06", "as_run": ["Our DFT code calculated the vibrations at Γ by perturbation theory in HSE06, for the relaxed crystal."], "in_general": "The harmonic frequencies at the zone centre of the primitive cell are calculated in the ground state's own method and magnetic order, for a metal or an insulator. They leave out the longitudinal shift, anharmonicity and the rest of the zone, so they can't show that a crystal is stable. Against 15 or more crystals' measurements, r²SCAN's and HSE06's highest frequency was typically 2 or 3% off, more if soft. Our DFT code gives the force constants, or VASP the forces on displaced atoms, from which our own scripts take them. The scripts impose the crystal's symmetry and the acoustic sum rule, and find the modes."}, "notes": ["Our DFT code calculated the vibrations at Γ by perturbation theory in HSE06, for the relaxed crystal."], "values": {"lowest_optical_vibration_at_Γ_in_cm⁻¹": 91, "highest_vibration_at_Γ_without_the_longitudinal_shift_in_cm⁻¹": 91}, "structure": {"cell": {"a": 7.151}, "sites": [["K", "4a", 0, 0, 0], ["I", "4b", 0.5, 0.5, 0.5]], "relaxed_in": "HSE06", "starting_structure": "a measured one from the Crystallography Open Database"}, "notes_on_the_results": {"notes": ["Optical vibrations at Γ in cm⁻¹: 91 (×3). Its kinetic energy is 76% K and 24% I. In a polar crystal these are the transverse frequencies.", "Each element's frequency in cm⁻¹, if one of its atoms moved in every primitive cell, all in step, with the other atoms held, as a root mean square over sites and directions: K 79 and I 44. The root mean square of all the frequencies at Γ, with the three acoustic ones as zero, is 64 cm⁻¹."]}, "run_times": {"this_calculation": ["Our DFT code, HSE06 DFPT Γ-point phonons with their ground state (2 atoms, 5×5×5 k-mesh): 27 s on 16 vCPUs (Intel Xeon)."]}}